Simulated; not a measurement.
{"formula": "Y2Mg3Ru2", "space_group": "C2/m", "property": "electric field gradients and quadrupole couplings", "method": {"name": "r²SCAN", "program": "dft", "known_error": "In our tests on 74 crystals, 83 quadrupole couplings of various elements lay typically 10% from the measured ones, and within 25% four times in five, though small ones can be far off."}, "notes": ["The gradients are for atoms at rest. Vzz is the tensor's principal value of largest size. A coupling is the size of eQVzz/h, for the isotope's tabulated quadrupole moment Q (Stone, IAEA, INDC(NDS)-0833, 2021). A site's number counts its element's sites in the structure's order."], "caution": "Some of these results are doubtful; see the notes after them.", "values": {"sites": {"Y": {"Vzz_1e21_V_per_m2": 5.74, "asymmetry": 0.53}, "Mg1": {"Vzz_1e21_V_per_m2": -2.88, "asymmetry": 0.11, "Vzz_axis": "towards a neighbouring Ru", "isotope": "25Mg", "quadrupole_coupling_size_MHz": 13.8, "highest_NQR_line_MHz": 4.14}, "Mg2": {"Vzz_1e21_V_per_m2": 1.49, "asymmetry": 0.76, "Vzz_axis": "at 90° to its shortest bond (to Ru)", "isotope": "25Mg", "quadrupole_coupling_size_MHz": 7.15, "highest_NQR_line_MHz": 1.97}, "Ru": {"Vzz_1e21_V_per_m2": 3.99, "asymmetry": 0.05, "isotope": "101Ru", "quadrupole_coupling_size_MHz": 44.3, "highest_NQR_line_MHz": 13.3}}}, "structure": {"cell": {"a": 10.114, "b": 4.39, "c": 6.971, "beta": 99.37}, "sites": [["Y", "4i", 0.3702, 0, 0.6314], ["Mg", "2a", 0, 0, 0], ["Mg", "4i", 0.3176, 0, 0.1402], ["Ru", "4i", 0.0795, 0, 0.6472]], "relaxed_in": "r²SCAN", "starting_structure": "a calculated one from the Open Quantum Materials Database"}, "ground_state": {"method": "r²SCAN", "program": "dft", "energy_above_hull_meV_per_atom": 19, "magnetic_order": "none"}, "notes_on_the_results": {"notes": ["At Y and Ru, a coarser mesh of k-points may change the gradient by up to a quarter, or by 0.04 × 10²¹ V/m² where it is small."]}, "run_times": {"this_property": ["r²SCAN single point with electric field gradients, 2 runs (7 atoms): 14 s (1,350 k-points) and 25 s (2,916 k-points) on 16 vCPUs (AMD EPYC)."]}}